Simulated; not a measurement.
{"formula": "Tl2AgUBr8", "space_group": "P2/m", "property": "electric field gradients and quadrupole couplings", "method": {"name": "r²SCAN+U (U = 1 eV on uranium)", "program": "dft", "known_error": "In our tests on 74 crystals, none a known magnet or with a U, 83 quadrupole couplings lay typically 10% from the measured ones, but small ones can be far off, and in four salts with nearly degenerate d orbitals Fe's Mössbauer splittings were mostly 1.6 to 3 times too large."}, "notes": ["The gradients are for atoms at rest. Vzz is the tensor's principal value of largest size. A coupling is the size of eQVzz/h, for the isotope's tabulated quadrupole moment Q (Stone, IAEA, INDC(NDS)-0833, 2021). A site's number counts its element's sites in the structure's order.", "Spin–orbit coupling is left out, which can move the gradients at and beside Tl and U. In our tests it moved some heavy elements' by next to nothing, and Bi's in Bi₂Se₃ by over half.", "We haven't compared a gradient at Tl with measurement, so the known error doesn't cover it.", "The gradients are those of the magnetic state, whose order, uneven filling of the orbitals or slight distortion can give a site a gradient or an asymmetry that the structure's symmetry forbids. Where it makes a site's atoms differ, the largest is given. An NQR line leaves out the hyperfine field of that order, which would split it.", "The remaining notes are on the crystal's structure and ground state.", "The ground state's moments on uranium are the spins alone, without the orbital moments that spin–orbit coupling brings. The real moments on uranium, and their order, may be quite different, or they may vanish.", "In our tests on UO₂, CeO₂ and CeF₃, the gap in r²SCAN+U was about 1 to 3 eV too narrow (against the measured gaps in Chen and Kaltsoyannis, J. Phys. Chem. C 126, 11426, 2022; Lukens et al., Chemical Science, 2023; and Itoh et al., Journal of Luminescence, 2009).", "r²SCAN+U can choose the wrong magnetic order, or give one to a crystal that really has none."], "caution": "The crystal's structure or ground state is in some doubt; see the notes after the results.", "structure": {"cell": {"a": 6.948, "b": 9.756, "c": 6.919, "beta": 96.4}, "sites": [["Tl", "2i", 0, 0.2279, 0], ["Ag", "1g", 0.5, 0, 0.5], ["U", "1h", 0.5, 0.5, 0.5], ["Br", "2m", 0.2795, 0, 0.1862], ["Br", "2n", 0.2821, 0.5, 0.1514], ["Br", "4o", 0.2748, 0.3002, 0.6243]], "relaxed_in": "r²SCAN+U (U = 1 eV on uranium)", "starting_structure": "a calculated one from the Alexandria database"}, "values": {"sites": {"Tl": {"Vzz_1e21_V_per_m2": 12.7, "asymmetry": 0.12}, "Ag": {"Vzz_1e21_V_per_m2": -14.8, "asymmetry": 0.15}, "U": {"Vzz_1e21_V_per_m2": null}, "Br1": {"Vzz_1e21_V_per_m2": 23.5, "asymmetry": 0.39, "Vzz_axis": "towards a neighbouring Ag", "isotope": "79Br", "quadrupole_coupling_size_MHz": 175, "highest_NQR_line_MHz": 89.8}, "Br2": {"Vzz_1e21_V_per_m2": 12.4, "asymmetry": 0.4, "Vzz_axis": "towards a neighbouring U", "isotope": "79Br", "quadrupole_coupling_size_MHz": 92.4, "highest_NQR_line_MHz": 47.4}, "Br3": {"Vzz_1e21_V_per_m2": 13.5, "asymmetry": 0.27, "Vzz_axis": "towards a neighbouring U", "isotope": "79Br", "quadrupole_coupling_size_MHz": 100, "highest_NQR_line_MHz": 50.8}}}, "ground_state": {"method": "r²SCAN+U", "program": "dft", "energy_above_hull_meV_per_atom": 57, "magnetic_order": "antiferromagnetic", "kind_of_order_is_decided_in_this_method": false}, "notes_on_the_results": {"notes": ["In 10²¹ V/m², Vzz comes out as −4.05 (asymmetry 0.53) at U. That isn't given as a value, since the f shell may be partly filled, and this calculation can't be relied on for which of its orbitals are filled.", "By Löwdin's projections, Br1's p orbital along the axis of Vzz holds 1.70 electrons, and the two across it 1.88 each on average; Br2's p orbital along the axis of Vzz holds 1.63 electrons, and the two across it 1.79 each on average; Br3's p orbital along the axis of Vzz holds 1.63 electrons, and the two across it 1.80 each on average. These counts move charge from anions to cations, so they compare only between sites with like neighbours, and to about 0.03 electron. In our tests an imbalance of under 0.2 electron followed the gradient poorly.", "The remaining notes are on the crystal's structure and ground state.", "The magnetic order is undecided, since the lowest states are too close to rank with confidence.", "The electrons with a U may settle in several states, and this is the lowest that a search found in this cell."]}, "run_times": {"this_property": ["r²SCAN+U single point with electric field gradients (24 atoms, 56 k-points, spin-polarised): 76 s on 16 vCPUs (Intel Xeon).", "r²SCAN+U single point (24 atoms, 56 k-points, spin-polarised): 67 s on 16 vCPUs (Intel Xeon).", "Together these used 38 vCPU-minutes."]}}